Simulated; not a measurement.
{"formula": "CsTmZnTe3", "space_group": "Cmcm", "property": "point defect", "of": {"defect": "N on Te's site", "site": ["Te", "8f", 0, 0.3784, 0.5547]}, "method": {"name": "HSE06 supercell at one k-point, with the atoms held where r²SCAN+rVV10 left them after a search in PBEsol, and corrected for its size", "program": "VASP 6.6.1, with our DFT code for the band gap and the permittivities, and pydefect 0.10.1 for the correction", "known_error": "Only two deep acceptors' levels were checked, which were 0.06 and 0.13 eV deeper than measured."}, "notes": ["Charges from +1 to −1 were calculated, in a supercell of 48 atoms whose images lie 10.6 Å apart. There, at one mean-value k-point, away from Γ, VASP relaxed eleven defect structures with PBEsol, and then, with r²SCAN+rVV10, the best at each charge that the defect held. A relaxation stops, often at its first step in the second functional, once it is predicted to gain under 4 meV more in the first or 8 meV in the second, and that gain is counted. One that runs out of steps may have up to 50 meV left. The size correction (after Kumagai and Oba) uses a static permittivity of 7.1 to 13.5 by axis. Of two sites it is on the one that is lowest at a charge of −1, by 0.04 eV in PBEsol. Its other charges were started only there, and on another site its levels may differ.", "The remaining notes are on the crystal's structure and ground state.", "Tm is calculated as trivalent, with its 4f electrons held in the core, so their moment and levels are left out. Its PAW file is pslibrary's, regenerated with an added f projector that was set by agreement with VASP.", "Tm's empty 4f level may really lie below the conduction band, and narrow the gap.", "The gap in r²SCAN+rVV10 is typically 20 to 30% too narrow, by our tests.", "With spin–orbit coupling a gap in r²SCAN+rVV10 is usually too narrow, so it needn't be nearer the real one than the gap without.", "The ground state's values with spin–orbit coupling are our DFT code's without it, plus the changes that VASP finds in r²SCAN, since our DFT code can't add it with our PAW files that hold 4f electrons in the core."], "caution": "Some of these results are doubtful; see the notes after them.", "structure": {"cell": {"a": 4.346, "b": 16.742, "c": 11.509}, "sites": [["Cs", "4c", 0, 0.2549, 0.25], ["Tm", "4a", 0, 0, 0], ["Zn", "4c", 0, 0.5401, 0.25], ["Te", "4c", 0, 0.9419, 0.25], ["Te", "8f", 0, 0.3784, 0.5547]], "relaxed_in": "r²SCAN+rVV10", "starting_structure": "a measured one from the Crystallography Open Database"}, "values": {"host_band_gap_eV": 2.09, "stable_charges": [1, -1], "transition_levels": [{"charges": "+1/-1", "above_valence_band_eV": 0.26, "below_conduction_band_eV": 1.83}]}, "ground_state": {"method": "r²SCAN+rVV10", "program": "our DFT code", "energy_above_hull_meV_per_atom": 0, "magnetic_order_without_4f_moments": "none"}, "notes_on_the_results": {"notes": ["VASP then ran HSE06 on four of the defect's structures and on the perfect cell, with the atoms held. Those are the states that were stable in r²SCAN or might become so, and the hybrid hasn't tested any other charge. The valence-band top is the perfect cell's highest level, moved by r²SCAN's step from its k-point to the true top, and the gap of 2.1 eV is HSE06's by our DFT code. These values leave out spin–orbit coupling, which narrows the ground state's gap by 0.24 eV. The 4f electrons of Tm are held in the core, so any band edge, level or trapping that they would bring is left out.", "As the Fermi level rises through the gap, the defect's charge goes from +1 to −1. (+1/−1) lies 0.26 eV above the valence-band top and 1.83 eV below the conduction-band bottom. It takes more than one electron at once (negative U), and there the charge 0 lies 0.21 eV higher by a hydrogen-like estimate.", "Counting from the valence-band top, the study from r²SCAN+rVV10's energies, in the same gap, has (+1/−1) at 0.11 eV.", "At a charge of −1, it has 1 Zn at 1.94 Å and 2 Tm at 2.10 Å, where Te had 1 Zn at 2.63 Å and 2 Tm at 3.04 Å, and lies 1.0 Å off the site. At a charge of +1, it has 1 Zn at 2.08 Å, 1 Te at 2.17 Å and 2 Tm at 2.26 Å, where Te had 1 Zn at 2.63 Å and 2 Tm at 3.04 Å, and lies 2.0 Å off the site, and one Zn atom has moved 0.7 Å off its site.", "At a charge of +1 it has moved so far that it is really an interstitial beside a vacancy. Only the nearest neighbours are listed, so longer bonds may be left out.", "The remaining notes are on the crystal's structure and ground state.", "The ground state's band edges weren't searched for again with spin–orbit coupling, so its gap with that may be too wide."]}, "run_times": {"this_property": ["Our DFT code, r²SCAN single point, 2 runs (12 atoms): 7 s (24 k-points) and 13 s (120 k-points) on 4 vCPUs (AMD EPYC).", "Our DFT code, r²SCAN single point with band energies (12 atoms, 24 k-points, bands at 49 k-points): 9 s on 16 vCPUs (Intel Xeon).", "Our DFT code, r²SCAN single point with band energies, 2 runs (12 atoms): 7 s (24 k-points, bands at 8 k-points) and 18 s (81 k-points, bands at 4 k-points) on 4 vCPUs.", "Our DFT code, HSE06 single point with band energies (12 atoms, 24 k-points, bands at 1 k-point): 2.1 min on 16 vCPUs (Intel Xeon).", "Our DFT code, r²SCAN DFPT Γ-point phonons, permittivity and Born charges with their ground state (12 atoms, 48 k-points, 768-point k-mesh for the field's response in a reduced basis): 4.2 min on one H100 GPU.", "pydefect, finite-size charge corrections, 15 runs: 2 to 3 s each on 4 vCPUs, summing to 35 s.", "Its runs, timed or not, include those on the perfect crystal, and the semilocal search for the defect's structures."]}}